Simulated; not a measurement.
{"formula": "PbCdCl4", "space_group": "C2/m", "property": "relaxed structure and formation energy", "method": {"name": "r²SCAN+rVV10", "program": "dft", "known_error": "On layered crystals in our tests, it missed measured formation enthalpies by 0.08 eV per atom and volumes by 1.9% on average. Its competing phases and elements may have used any of our builds. Put on one zero, their energies agreed within 0.13 meV per atom in nine of ten, but about one magnetic run in fifty ended in another state."}, "notes": ["A learned potential took the relaxation's first steps, and DFT finished it. No distortion of lower symmetry was looked for, except any that an order of spins or orbitals brings, so the crystal may be unstable against one.", "The values with spin–orbit coupling rest on a further run, with no atom moved. All the others leave it out. In our tests on four compounds of Pb, formation energies lay 0.12 eV per atom below measured enthalpies on average without the coupling, and 0.03 below with it.", "The hull is built from a list of measured and predicted phases of these elements, in the same method. Most of those were relaxed by a learned potential and then loosely by DFT, which in a few left the potential's cell as it was.", "Without spin–orbit coupling, which lowers free atoms of Tl, Pb, Bi and Po, the cohesive energy is too high.", "A label such as Cl1 counts that element's sites, in the structure's order.", "The formation energy is relative to fcc Pb, hcp Cd and Cl₂ molecules.", "Our list of phases has no other structure of this formula, so none was compared.", "Without spin–orbit coupling, the gap in r²SCAN+rVV10 of a halide of Tl or Pb is typically about 10% too narrow.", "With spin–orbit coupling a gap in r²SCAN+rVV10 is usually too narrow, so it needn't be nearer the real one than the gap without."], "values": {"formation_energy_eV_per_atom": -1.388, "energy_above_hull_meV_per_atom": 59, "cohesive_energy_eV_per_atom": 3.0, "band_gap_eV": 3.84, "gap_is_direct": false, "least_direct_gap_eV": 4.13, "density_g_per_cm3": 4.69, "volume_Å3_per_atom": 27.22, "magnetic_order": "none", "formation_energy_with_spin_orbit_eV_per_atom": -1.335, "band_gap_with_spin_orbit_eV": 3.41, "least_direct_gap_with_spin_orbit_eV": 3.71, "dimensions_of_bonding": 2, "is_polar": false, "nearest_neighbours_Å": {"Cd–Cl": 2.64, "Pb–Cl": 2.89}, "neighbours": {"Pb": "6 Cl (4 at 2.89 and 2 at 2.90 Å) [PbCl₆ octahedron, angles 79 to 101°]", "Cd": "6 Cl (2 at 2.64 and 4 at 2.67 Å) [CdCl₆ octahedron, angles 82 to 98°]", "Cl1": "2 Cd at 2.67 Å and 1 Pb at 2.90 Å", "Cl2": "1 Cd at 2.64 Å and 2 Pb at 2.89 Å"}, "lowest_mixture_of_other_formulas": [{"formula": "CdCl2", "space_group": "R-3m", "share_of_atoms": 0.5, "formation_energy_eV_per_atom": -1.429, "structure_is_from": "the Materials Project"}, {"formula": "PbCl2", "space_group": "Pnma", "share_of_atoms": 0.5, "formation_energy_eV_per_atom": -1.464, "structure_is_from": "the Materials Project"}], "energy_above_that_mixture_meV_per_atom": 59}, "structure": {"cell": {"a": 11.502, "b": 4.033, "c": 7.223, "beta": 102.9}, "sites": [["Pb", "2a", 0, 0, 0], ["Cd", "2d", 0, 0.5, 0.5], ["Cl", "4i", 0.1235, 0, 0.3967], ["Cl", "4i", 0.3667, 0, 0.1515]], "relaxed_in": "r²SCAN+rVV10", "before_relaxation": {"source": "a calculated one from the Alexandria database", "space_group": "C2/m", "cell": {"a": 12.744, "b": 4.103, "c": 7.263, "beta": 101.82}, "sites": [["Pb", "2a", 0, 0, 0], ["Cd", "2d", 0, 0.5, 0.5], ["Cl", "4i", 0.1136, 0, 0.3933], ["Cl", "4i", 0.3795, 0, 0.153]]}}, "notes_on_the_results": {"notes": ["Through its 6 Cl, Pb shares edges with 2 Pb and 4 Cd. Through its 6 Cl, Cd shares edges with 4 Pb and 2 Cd.", "The strongest bonds, judged by their lengths, form layers, and the shortest contact between those is Cl–Cl at 3.58 Å.", "No moments survive from a start with parallel spins.", "The band gap is indirect, from the zone-boundary point k = (0, 0, 0.5) to a point near k = (0.34, 0, 0.01). The least direct gap lies at a point near k = (0.47, 0, −0.01). Here k is in the reciprocal axes of the conventional cell."]}, "run_times": {"relaxation_and_ground_state": ["The learned potential PET-MAD, first guess at the structure, which DFT may not use (6 atoms): 15 s on 4 vCPUs (AMD EPYC).", "r²SCAN+rVV10 single point, 2 runs (6 atoms): 6 s (36 k-points) and 12 s (60 k-points, spin-polarised) on 4 vCPUs (Intel Xeon).", "r²SCAN+rVV10 relaxation (6 atoms, 60 k-points, 7 steps): 26 s on 4 vCPUs (Intel Xeon).", "r²SCAN+rVV10 relaxation (6 atoms, 225 k-points, 2 steps): 5 s on 16 vCPUs (AMD EPYC).", "r²SCAN+rVV10 single point with band energies, 3 runs (6 atoms, 60 k-points): from 8 s (bands at 11 k-points) to 17 s (bands at 25 k-points) on 4 vCPUs (Intel Xeon), summing to 39 s.", "r²SCAN+rVV10+SOC single point with band energies, 2 runs (6 atoms, 36 k-points): 11 s (with a search for the band edges over many further k-points) and 13 s (bands at 13 k-points) on 16 vCPUs (Intel Xeon).", "Together these used 14 vCPU-minutes."]}}